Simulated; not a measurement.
{"formula": "SrMg3Pd", "space_group": "P2_1/m", "property": "Bader charges", "method": {"name": "r²SCAN, with Bader's analysis of the density", "program": "our DFT code", "known_error": "In our tests on over 100 crystals, our DFT code's and VASP's mean charges of an element differed by 0.01 e in the median, and by about 0.3 e at most, in perchlorates, where our DFT code's match a calculation with all the electrons."}, "notes": ["Sites are numbered by element in the order of the structure's list, and are given only where an element's atoms differ by 0.05 e or more.", "A Bader charge is not an oxidation state: in a salt it's usually smaller, and in an alloy it also counts how the atoms share the space.", "Our own script averages the atoms' charges, and gives any maximum of the density on a bond between two like atoms of a non-metal or metalloid to those atoms.", "Electrons between the atoms, as in an electride, count as an atom's unless the density has a maximum there."], "values": {"mean_charges_e": {"Sr": 1.26, "Mg": 0.57, "Pd": -2.96}, "charges_of_unlike_sites_e": {"Mg1": 0.17, "Mg2": 0.77}, "mean_basin_volumes_Å3": {"Sr": 21.1, "Mg": 19.4, "Pd": 45.1}}, "structure": {"cell": {"a": 5.875, "b": 6.184, "c": 7.437, "beta": 112.92}, "sites": [["Sr", "2e", 0.0684, 0.25, 0.3735], ["Mg", "2e", 0.0406, 0.25, 0.8752], ["Mg", "4f", 0.4694, 0.5055, 0.2028], ["Pd", "2e", 0.6416, 0.25, 0.5325]], "relaxed_in": "r²SCAN", "starting_structure": "a calculated one from the Alexandria database"}, "ground_state": {"method": "r²SCAN", "program": "our DFT code", "energy_above_hull_meV_per_atom": 57, "magnetic_order": "none"}, "run_times": {"this_property": ["Our DFT code, r²SCAN single point with Bader charges (10 atoms, 350 k-points): 15 s on 16 vCPUs (AMD EPYC)."]}}